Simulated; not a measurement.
{"material": "amorphous B₀.₉Ca₀.₁O₁.₄₅ on GaSb", "family": "amorphous insulators on silicon, germanium and other cubic channels", "design": {"channel": "GaSb", "host": "B", "guest": "Ca", "share": 0.1, "nitrogen": 0}, "what": "one cell of amorphous B₀.₉Ca₀.₁O₁.₄₅", "formula": "Ca5B48O77", "method": "Quenched from the melt with the learned potential PET-MAD, which also gave the vibrations, and relaxed with its cell in r²SCAN (our DFT code). The gap with vibrations is from one snapshot, so its difference from the gap at rest is noisy. A gap is at Γ. It passes over one filled level for every 20 anions, and up to as many empty ones that are spread over fewer than ten atoms. The optical permittivity is from r²SCAN in VASP.", "check_against_measurements": {"summary": "This method failed its check, against internal photoemission from one group on 12 channels and photoemission from seven groups on silicon. Between channels, a change in the insulator's conduction edge over the channel's valence edge was 0.68 eV off (root mean square), where 0.5 was allowed and predicting no change gives 0.70. A change of insulator was 0.69 eV off for electrons, against 0.64, and 0.87 for holes, against 0.92. Without silica, both were about twice as far off as predicting no change. Against internal photoemission, the conduction edges of insulators other than silica lay 0.5 eV too low on silicon, on average, and 0.5 eV too high on germanium. Barriers for holes were 0.7 eV too high on average, and Al₂O₃'s and HfO₂'s on silicon 0.9 to 2.3 eV too high. Nine of the alloy channels weren't compared, SiGe among them. The channel's gap, which the barrier for electrons subtracts, is unchecked, as are the density, the permittivity and the bonds.", "properties": {}}, "caveats": ["By our own rule, a cell is partly crystallised if its cations' strongest Bragg peak is over half a perfect crystal's. Glassy ones have 0.15 to 0.4 of it, and some lie between.", "The hybrid's gaps of these glasses can miss those of real films by about 2 eV either way. Silica's is 9.9 eV against a measured 8.9 (Afanas'ev and Stesmans, 2000)."], "quench_ps": 14.4, "partly_crystallised": false, "density_g_cm3": 1.844, "optical_permittivity_zz": 2.101, "gap_ev": {"r2scan": 5.242, "hse06": 6.253, "dielectric_dependent_pbe0": 9.251, "dielectric_dependent_pbe0_with_vibrations": 9.248}, "cations": {"B": {"anions_around": 3.062, "median_bond_angstrom": 1.372}, "Ca": {"anions_around": 5.6, "median_bond_angstrom": 2.412}}, "largest_force_left_ev_angstrom": 0.027, "structure_from_learned_potential": {"lattice_angstrom": [[12.227, 0.0, 0.0], [0.0, 12.227, 0.0], [0.0, 0.0, 12.227]], "sites_fractional": [["Ca", 0.1106, 0.2692, 0.3371], ["O", 0.9531, 0.708, 0.7705], ["O", 0.011, 0.4419, 0.0948], ["B", 0.9657, 0.7416, 0.876], ["B", 0.8902, 0.3946, 0.5306], ["B", 0.4635, 0.8229, 0.1161], ["O", 0.6889, 0.3092, 0.1394], ["O", 0.8754, 0.3605, 0.9771], ["Ca", 0.5939, 0.2229, 0.0039], ["O", 0.9034, 0.5597, 0.2036], ["O", 0.9381, 0.8241, 0.4563], ["B", 0.3539, 0.746, 0.7943], ["O", 0.0159, 0.6776, 0.954], ["O", 0.6619, 0.951, 0.1834], ["B", 0.9743, 0.4177, 0.9945], ["O", 0.2078, 0.3808, 0.6498], ["O", 0.3002, 0.0401, 0.4892], ["O", 0.0501, 0.7521, 0.1318], ["B", 0.2218, 0.038, 0.0119], ["O", 0.2455, 0.0657, 0.1196], ["O", 0.8589, 0.3693, 0.2036], ["O", 0.8351, 0.8764, 0.1385], ["B", 0.8049, 0.582, 0.1594], ["O", 0.9416, 0.0323, 0.9431], ["Ca", 0.5881, 0.9286, 0.366], ["B", 0.7968, 0.0184, 0.4336], ["O", 0.9994, 0.9606, 0.7705], ["B", 0.7922, 0.2584, 0.6299], ["O", 0.0845, 0.564, 0.7619], ["O", 0.0239, 0.4439, 0.8977], ["B", 0.4991, 0.4843, 0.0336], ["O", 0.0558, 0.5834, 0.4232], ["B", 0.956, 0.941, 0.8693], ["B", 0.9464, 0.4499, 0.1975], ["B", 0.239, 0.6377, 0.9319], ["B", 0.762, 0.9594, 0.1355], ["O", 0.8033, 0.1827, 0.948], ["B", 0.4252, 0.4293, 0.4443], ["B", 0.1021, 0.9137, 0.7446], ["O", 0.7949, 0.0585, 0.0911], ["B", 0.5553, 0.996, 0.1405], ["B", 0.0992, 0.5171, 0.863], ["B", 0.265, 0.9053, 0.8691], ["O", 0.3263, 0.6683, 0.8721], ["B", 0.2639, 0.4972, 0.2409], ["O", 0.1694, 0.8988, 0.1638], ["O", 0.1581, 0.8871, 0.8434], ["O", 0.0564, 0.8363, 0.308], ["B", 0.8294, 0.7743, 0.1851], ["O", 0.9041, 0.0443, 0.4554], ["O", 0.7948, 0.341, 0.5513], ["O", 0.2293, 0.0153, 0.3088], ["O", 0.1973, 0.7055, 0.0131], ["B", 0.8876, 0.2519, 0.9675], ["O", 0.1787, 0.5559, 0.2806], ["B", 0.8091, 0.0695, 0.9739], ["B", 0.5464, 0.9131, 0.9624], ["B", 0.9731, 0.1229, 0.409], ["B", 0.2816, 0.4484, 0.5998], ["B", 0.2176, 0.994, 0.2011], ["B", 0.3094, 0.0764, 0.3729], ["B", 0.0939, 0.8272, 0.2014], ["O", 0.3491, 0.5473, 0.1888], ["O", 0.6963, 0.2182, 0.6608], ["O", 0.9967, 0.6238, 0.6016], ["B", 0.545, 0.5542, 0.5556], ["O", 0.7774, 0.6899, 0.1369], ["O", 0.3908, 0.7094, 0.6969], ["O", 0.1302, 0.078, 0.9634], ["O", 0.4179, 0.073, 0.3281], ["O", 0.6761, 0.0424, 0.7404], ["B", 0.4496, 0.1399, 0.2441], ["O", 0.1389, 0.8993, 0.6466], ["O", 0.2606, 0.1985, 0.6052], ["O", 0.2762, 0.1936, 0.4032], ["O", 0.3957, 0.2361, 0.2182], ["B", 0.665, 0.7047, 0.4911], ["B", 0.0249, 0.1089, 0.9636], ["Ca", 0.1082, 0.9524, 0.4838], ["O", 0.8731, 0.7627, 0.2878], ["O", 0.2925, 0.9748, 0.9542], ["O", 0.4775, 0.9129, 0.1814], ["O", 0.5035, 0.3895, 0.0008], ["B", 0.8245, 0.8217, 0.4829], ["O", 0.9501, 0.1787, 0.3165], ["O", 0.0248, 0.4361, 0.2928], ["B", 0.1853, 0.2719, 0.6431], ["O", 0.1937, 0.5364, 0.92], ["B", 0.0878, 0.7124, 0.0344], ["O", 0.4889, 0.5852, 0.065], ["O", 0.8923, 0.2244, 0.6744], ["B", 0.9554, 0.8039, 0.348], ["O", 0.752, 0.9935, 0.9131], ["O", 0.7229, 0.0745, 0.3772], ["O", 0.4385, 0.3671, 0.352], ["B", 0.9817, 0.5673, 0.5071], ["O", 0.9298, 0.8421, 0.9105], ["B", 0.9892, 0.2642, 0.6359], ["O", 0.5988, 0.7642, 0.4301], ["O", 0.2935, 0.5503, 0.6435], ["B", 0.4128, 0.6254, 0.1413], ["O", 0.3477, 0.8549, 0.8149], ["O", 0.6369, 0.6121, 0.5499], ["B", 0.0099, 0.6288, 0.7118], ["O", 0.5359, 0.1077, 0.1812], ["O", 0.7639, 0.9153, 0.472], ["O", 0.4112, 0.7332, 0.1625], ["O", 0.9938, 0.2121, 0.9834], ["O", 0.9895, 0.3429, 0.5534], ["O", 0.5084, 0.4984, 0.4648], ["O", 0.5562, 0.0069, 0.0239], ["O", 0.5879, 0.9124, 0.8594], ["O", 0.4863, 0.5476, 0.6511], ["B", 0.7579, 0.3924, 0.1537], ["B", 0.6706, 0.9861, 0.8355], ["O", 0.0716, 0.1327, 0.4587], ["B", 0.0813, 0.5251, 0.331], ["B", 0.3678, 0.3256, 0.278], ["O", 0.3312, 0.4148, 0.5046], ["B", 0.6554, 0.1557, 0.7482], ["O", 0.8938, 0.4985, 0.4936], ["O", 0.7775, 0.7273, 0.5077], ["O", 0.6002, 0.1976, 0.83], ["B", 0.3902, 0.602, 0.6648], ["O", 0.7323, 0.5014, 0.1303], ["O", 0.4989, 0.8217, 0.0097], ["Ca", 0.7832, 0.1905, 0.2453], ["O", 0.0867, 0.2332, 0.6795], ["B", 0.2749, 0.1484, 0.5085], ["O", 0.2699, 0.3835, 0.2555]]}, "structure_after_r2scan": {"lattice_angstrom": [[12.232, -0.067, -0.175], [-0.067, 12.354, -0.065], [-0.175, -0.065, 11.628]], "sites_fractional": [["Ca", 0.1123, 0.2637, 0.3142], ["O", 0.935, 0.7012, 0.7613], ["O", 0.0063, 0.4375, 0.0648], ["B", 0.9501, 0.7301, 0.8737], ["B", 0.8931, 0.3962, 0.5285], ["B", 0.4586, 0.8235, 0.1163], ["O", 0.6829, 0.3147, 0.1234], ["O", 0.8727, 0.3448, 0.9438], ["Ca", 0.5722, 0.2374, 0.9893], ["O", 0.909, 0.5584, 0.1818], ["O", 0.9279, 0.8713, 0.4573], ["B", 0.3785, 0.7, 0.8597], ["O", 0.0021, 0.6641, 0.9516], ["O", 0.6489, 0.957, 0.1865], ["B", 0.9664, 0.4099, 0.9599], ["O", 0.2303, 0.3831, 0.6834], ["O", 0.3049, 0.0525, 0.4935], ["O", 0.0337, 0.7584, 0.1318], ["B", 0.2167, 0.0226, 0.9926], ["O", 0.2439, 0.0596, 0.1039], ["O", 0.8589, 0.3705, 0.1832], ["O", 0.8203, 0.8768, 0.1531], ["B", 0.807, 0.5824, 0.1439], ["O", 0.9365, 0.0177, 0.9392], ["Ca", 0.5774, 0.954, 0.3782], ["B", 0.7814, 0.0582, 0.4452], ["O", 0.9922, 0.9365, 0.7652], ["B", 0.7996, 0.2596, 0.6324], ["O", 0.0811, 0.5764, 0.7398], ["O", 0.0093, 0.4429, 0.8583], ["B", 0.522, 0.5009, 0.0361], ["O", 0.0479, 0.5886, 0.4009], ["B", 0.9463, 0.9235, 0.8679], ["B", 0.9483, 0.4483, 0.1732], ["B", 0.2304, 0.6112, 0.9608], ["B", 0.7492, 0.9587, 0.1393], ["O", 0.7998, 0.1682, 0.9312], ["B", 0.4443, 0.4317, 0.4666], ["B", 0.0951, 0.8931, 0.7418], ["O", 0.7849, 0.0522, 0.086], ["B", 0.5442, 0.9986, 0.1317], ["B", 0.0895, 0.5172, 0.8384], ["B", 0.253, 0.8637, 0.8705], ["O", 0.3382, 0.6338, 0.9437], ["B", 0.2725, 0.5002, 0.2407], ["O", 0.165, 0.8979, 0.1591], ["O", 0.1452, 0.8472, 0.8417], ["O", 0.0495, 0.8527, 0.311], ["B", 0.8233, 0.7727, 0.1934], ["O", 0.8838, 0.0965, 0.4761], ["O", 0.8, 0.339, 0.548], ["O", 0.2312, 0.0226, 0.3045], ["O", 0.1784, 0.6749, 0.0396], ["B", 0.8862, 0.2372, 0.9415], ["O", 0.1842, 0.5572, 0.2716], ["B", 0.7986, 0.0591, 0.9642], ["B", 0.5401, 0.9033, 0.9507], ["B", 0.9662, 0.1393, 0.4095], ["B", 0.3202, 0.4389, 0.6457], ["B", 0.2173, 0.9934, 0.1925], ["B", 0.3119, 0.0865, 0.3723], ["B", 0.0848, 0.8338, 0.2005], ["O", 0.3594, 0.547, 0.1892], ["O", 0.7066, 0.2071, 0.6507], ["O", 0.9759, 0.6323, 0.579], ["B", 0.5729, 0.562, 0.5688], ["O", 0.7751, 0.6891, 0.1352], ["O", 0.463, 0.6628, 0.7965], ["O", 0.1259, 0.0621, 0.9386], ["O", 0.4198, 0.0847, 0.3278], ["O", 0.6538, 0.038, 0.7243], ["B", 0.4489, 0.1489, 0.2378], ["O", 0.1409, 0.8965, 0.643], ["O", 0.2587, 0.2045, 0.6153], ["O", 0.2764, 0.2021, 0.4022], ["O", 0.4009, 0.2474, 0.2164], ["B", 0.6662, 0.7355, 0.4992], ["B", 0.0212, 0.0952, 0.9448], ["Ca", 0.1201, 0.966, 0.4789], ["O", 0.8749, 0.7585, 0.2984], ["O", 0.2838, 0.9506, 0.9414], ["O", 0.464, 0.9198, 0.1752], ["O", 0.5137, 0.4162, 0.9799], ["B", 0.8177, 0.8643, 0.4934], ["O", 0.948, 0.1789, 0.3019], ["O", 0.0326, 0.4333, 0.2703], ["B", 0.1931, 0.2806, 0.6631], ["O", 0.1812, 0.526, 0.9073], ["B", 0.0701, 0.6984, 0.0415], ["O", 0.5171, 0.5921, 0.0922], ["O", 0.8975, 0.2402, 0.6936], ["B", 0.9485, 0.8232, 0.3545], ["O", 0.7437, 0.9814, 0.8981], ["O", 0.7059, 0.1027, 0.377], ["O", 0.4472, 0.3681, 0.3689], ["B", 0.9722, 0.5688, 0.4833], ["O", 0.9159, 0.8287, 0.9139], ["B", 0.9941, 0.2817, 0.6558], ["O", 0.5955, 0.7903, 0.4359], ["O", 0.3558, 0.5215, 0.7153], ["B", 0.4245, 0.628, 0.1494], ["O", 0.3325, 0.7966, 0.8352], ["O", 0.6478, 0.639, 0.5545], ["B", 0.9964, 0.6338, 0.6939], ["O", 0.5254, 0.1127, 0.1648], ["O", 0.7546, 0.9545, 0.4871], ["O", 0.412, 0.7349, 0.1687], ["O", 0.9934, 0.1996, 0.9578], ["O", 0.9932, 0.3588, 0.5698], ["O", 0.5237, 0.5085, 0.476], ["O", 0.5488, 0.9999, 0.0094], ["O", 0.5773, 0.8989, 0.842], ["O", 0.5456, 0.5325, 0.6782], ["B", 0.7562, 0.3951, 0.1348], ["B", 0.6572, 0.9758, 0.819], ["O", 0.0699, 0.1399, 0.4544], ["B", 0.0837, 0.5255, 0.3128], ["B", 0.375, 0.332, 0.2875], ["O", 0.3611, 0.412, 0.5406], ["B", 0.6489, 0.1518, 0.7348], ["O", 0.8928, 0.4898, 0.4693], ["O", 0.7766, 0.7683, 0.5204], ["O", 0.5903, 0.1996, 0.8125], ["B", 0.4564, 0.5713, 0.7307], ["O", 0.733, 0.5027, 0.1092], ["O", 0.4974, 0.814, 0.0064], ["Ca", 0.7784, 0.1984, 0.2334], ["O", 0.0921, 0.2487, 0.6991], ["B", 0.2767, 0.1591, 0.5135], ["O", 0.2781, 0.3895, 0.2632]]}, "run_times": ["r²SCAN and HSE06 on the channel's crystal in our DFT code (8 atoms): 64 s on 16 vCPUs (AMD EPYC).", "melt, quench and vibrations of the glass with PET-MAD, 6 runs (130 atoms): 1,151 to 3,018 s each on 4 vCPUs (AMD EPYC, Intel Xeon).", "r²SCAN relaxation of the glass in our DFT code, 6 runs (130 atoms): 598 to 2,719 s each on 16 vCPUs (AMD EPYC, Intel Xeon).", "levels of the glass in our DFT code, once with HSE06 and twice with dielectric-dependent PBE0, 6 runs (130 atoms): 242 to 724 s each on 16 vCPUs (AMD EPYC, Intel Xeon).", "melt and quench of the insulator on the channel with PET-MAD, 10 runs (296 atoms): 656 to 1,922 s each on 16 vCPUs (AMD EPYC, Intel Xeon).", "r²SCAN relaxation of the stack in our DFT code, 10 runs (296 atoms): 327 to 1,690 s each on 16 vCPUs (AMD EPYC, Intel Xeon)."]}